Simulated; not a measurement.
{"formula": "BaPtPuS3", "space_group": "Cmcm", "property": "electric field gradients and quadrupole couplings", "method": {"name": "r²SCAN", "program": "dft", "known_error": "In our tests on 74 crystals, none a known magnet or with a U, 83 quadrupole couplings lay typically 10% from the measured ones, but small ones can be far off, and in four salts with nearly degenerate d orbitals Fe's Mössbauer splittings were mostly 1.6 to 3 times too large."}, "notes": ["The gradients are for atoms at rest. Vzz is the tensor's principal value of largest size. A coupling is the size of eQVzz/h, for the isotope's tabulated quadrupole moment Q (Stone, IAEA, INDC(NDS)-0833, 2021). A site's number counts its element's sites in the structure's order.", "Spin–orbit coupling is left out, which can move the gradients at and beside Pt and Pu. In our tests it moved some heavy elements' by next to nothing, and Bi's in Bi₂Se₃ by over half.", "The gradients are those of the magnetic state, whose order, uneven filling of the orbitals or slight distortion can give a site a gradient or an asymmetry that the structure's symmetry forbids. Where it makes a site's atoms differ, the largest is given. An NQR line leaves out the hyperfine field of that order, which would split it.", "The remaining notes are on the crystal's structure and ground state.", "A partly filled 5f shell has several states in r²SCAN, and a calculation can end in one that is up to 0.1 eV per atom above the lowest, with another gap and another ranking of the magnetic orders.", "r²SCAN puts the filled 5f levels of plutonium too high and the empty ones too low, so the real gap may be much wider than r²SCAN's.", "r²SCAN can choose the wrong magnetic order, or give one to a crystal that really has none."], "caution": "The crystal's structure or ground state is in some doubt; see the notes after the results.", "structure": {"cell": {"a": 4.029, "b": 13.842, "c": 10.066}, "sites": [["Ba", "4c", 0, 0.2537, 0.25], ["Pt", "4c", 0, 0.5291, 0.25], ["Pu", "4a", 0, 0, 0], ["S", "4c", 0, 0.9259, 0.25], ["S", "8f", 0, 0.3656, 0.558]], "relaxed_in": "r²SCAN", "starting_structure": "a calculated one from the Alexandria database"}, "values": {"sites": {"Ba": {"Vzz_1e21_V_per_m2": -3.64, "asymmetry": 0.24, "isotope": "137Ba", "quadrupole_coupling_size_MHz": 20.7, "highest_NQR_line_MHz": 10.5}, "Pt": {"Vzz_1e21_V_per_m2": null}, "Pu": {"Vzz_1e21_V_per_m2": null}, "S1": {"Vzz_1e21_V_per_m2": 7.23, "asymmetry": 0.37, "Vzz_axis": "along a", "isotope": "33S", "quadrupole_coupling_size_MHz": 12.1, "highest_NQR_line_MHz": 6.21}, "S2": {"Vzz_1e21_V_per_m2": 8.2, "asymmetry": 0.19, "Vzz_axis": "towards a neighbouring Pt", "isotope": "33S", "quadrupole_coupling_size_MHz": 13.8, "highest_NQR_line_MHz": 6.92}}}, "ground_state": {"method": "r²SCAN", "program": "dft", "energy_above_hull_meV_per_atom": 72, "magnetic_order": "antiferromagnetic"}, "notes_on_the_results": {"notes": ["In 10²¹ V/m², Vzz comes out as +4.94 (asymmetry 0.03) at Pt. That isn't given as a value, since it's what is left of large parts that cancel, on which our codes have disagreed.", "In 10²¹ V/m², Vzz comes out as +19.6 (asymmetry 0.52) at Pu. That isn't given as a value, since the f shell may be partly filled, and this calculation can't be relied on for which of its orbitals are filled.", "By Löwdin's projections, S1's p orbital along the axis of Vzz holds 1.43 electrons, and the two across it 1.53 each on average; S2's p orbital along the axis of Vzz holds 1.44 electrons, and the two across it 1.57 each on average. These counts move charge from anions to cations, so they compare only between sites with like neighbours, and to about 0.03 electron. In our tests an imbalance of under 0.2 electron followed the gradient poorly.", "The remaining notes are on the crystal's structure and ground state.", "The ground state's moments on plutonium are the spins alone, without the orbital moments that spin–orbit coupling brings. The real moments on plutonium, and their order, may be quite different, or they may vanish.", "Against the structure on which the magnetic orders were first compared, the lowest one's relaxation strains the crystal by up to 1.8% and shifts atoms by up to 0.06 Å."]}, "run_times": {"this_property": ["r²SCAN single point with electric field gradients (12 atoms, 144 k-points, spin-polarised): 44 s on 16 vCPUs (Intel Xeon).", "r²SCAN single point (12 atoms, 144 k-points, spin-polarised): 55 s on 16 vCPUs (Intel Xeon).", "Together these used 26 vCPU-minutes."]}}